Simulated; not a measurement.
{"formula": "U3Ir3Sb4", "space_group": "I-43d", "property": "relaxed structure and formation energy", "method": {"name": "r²SCAN", "program": "dft", "known_error": "On compounds of Pa to Cm in our tests, with or without rVV10, it missed over 50 measured formation enthalpies by 0.07 to 0.08 eV per atom and 147 volumes by 2.2% on average. Its competing phases and elements may have used any of our builds. Put on one zero, their energies agreed within 0.13 meV per atom in nine of ten, but about one magnetic run in fifty ended in another state."}, "notes": ["A learned potential took the relaxation's first steps, and DFT finished it. No distortion of lower symmetry was looked for, except any that an order of spins or orbitals brings, so the crystal may be unstable against one.", "In our tests the cohesive energies of 22 transition metals missed by 0.4 eV per atom on average, and a compound carries its elements' errors in proportion.", "In our tests the cohesive energies of Th to Cm missed by up to 1 eV per atom.", "The states at the Fermi level are averaged over about 0.1 eV.", "The formation energy is relative to α-U, fcc Ir and rhombohedral Sb.", "Our list of phases has no other structure of this formula, so none was compared.", "A partly filled 5f shell has several states in r²SCAN, and a calculation can end in one that is up to 0.1 eV per atom above the lowest, with another gap and another ranking of the magnetic orders. In our tests, r²SCAN's volumes for metals with moments on uranium ran from 4% too small to 7% too large.", "The moments on uranium are the spins alone, without the orbital moment, which opposes the spin and is usually as large or larger. The real moments on uranium, and their order, may be quite different, and in many such metals they vanish.", "Uranium has no stable isotope, so this crystal is radioactive.", "DFT can miss strong correlation in the 5f bands of uranium, so the real states at the Fermi level may be quite different.", "r²SCAN can give a metal moments that are too large, or that the real one lacks, and can choose the wrong order."], "caution": "Some of these results are doubtful; see the notes after them.", "values": {"formation_energy_eV_per_atom": -0.677, "energy_above_hull_meV_per_atom": 0, "cohesive_energy_eV_per_atom": 5.47, "band_gap_eV": 0.0, "states_at_fermi_level_per_eV_per_atom": 0.85, "unenhanced_sommerfeld_coefficient_mJ_per_K2_per_mol_of_atoms": 2.01, "density_g_per_cm3": 13.0, "volume_Å3_per_atom": 22.7, "magnetic_order": "ferrimagnetic", "kind_of_order_is_decided_in_this_method": false, "net_moment_μB_per_formula_unit": 2.38, "formation_energy_with_spin_orbit_eV_per_atom": -0.704, "band_gap_with_spin_orbit_eV": 0.0, "states_at_fermi_level_with_spin_orbit_per_eV_per_atom": null, "dimensions_of_bonding": 3, "is_polar": false, "nearest_neighbours_Å": {"Ir–Sb": 2.71, "U–Ir": 2.96}, "neighbours": {"U": "4 Ir at 2.96 Å and 8 Sb at 3.35 Å", "Ir": "4 Sb at 2.71 Å and 4 U at 2.96 Å", "Sb": "3 Ir at 2.71 Å and 6 U at 3.35 Å"}, "shortest_distances_of_other_pairs_Å": {"Sb–Sb": 3.61}, "lowest_mixture_of_other_formulas": [{"formula": "USb", "space_group": "R-3m", "share_of_atoms": 0.457, "formation_energy_eV_per_atom": -0.744, "structure_is_from": "the Materials Project"}, {"formula": "UIr3", "space_group": "Pm-3m", "share_of_atoms": 0.286, "formation_energy_eV_per_atom": -0.669}, {"formula": "IrSb2", "space_group": "P2_1/c", "share_of_atoms": 0.257, "formation_energy_eV_per_atom": -0.434, "structure_is_from": "the Materials Project"}], "energy_above_that_mixture_meV_per_atom": -34}, "structure": {"cell": {"a": 9.683}, "sites": [["U", "12a", 0.375, 0, 0.25], ["Ir", "12b", 0.875, 0, 0.25], ["Sb", "16c", 0.0835, 0.0835, 0.0835]], "relaxed_in": "r²SCAN", "before_relaxation": {"source": "a calculated one from the Materials Project", "space_group": "I-43d", "cell": {"a": 9.612}, "sites": [["U", "12a", 0.375, 0, 0.25], ["Ir", "12b", 0.875, 0, 0.25], ["Sb", "16c", 0.0879, 0.0879, 0.0879]]}}, "notes_on_the_results": {"notes": ["The values with spin–orbit coupling rest on a further run, with no atom moved and the spins started along c. All the others leave it out. With Pa to Cm we haven't tested the coupling's effect on the formation energy against measurement, and it can differ much between functionals and between programs. Its states at the Fermi level have no value with spin–orbit coupling, since the further runs, on their own k-points, don't agree well enough with the ground state.", "The hull is built from a list of measured and predicted phases of these elements, in the same method. Most of those were relaxed by a learned potential and then loosely by DFT, which in a few left the potential's cell as it was. Where a further search of such a phase's structure and magnetic order ended lower and lowers the hull, that result counts.", "The relaxed crystal is itself among the listed phases, one from the Materials Project, and the Materials Project or the COD lists a sample in its space group.", "The magnetic order is undecided, since the lowest states are too close to rank with confidence.", "A distortion to a lower symmetry strains the crystal by up to 0.4% and shifts atoms by up to 0.04 Å, which is averaged out in the structure that is given."]}, "run_times": {"relaxation_and_ground_state": ["r²SCAN single point, 3 runs (20 atoms): from 25 s (5×5×5 k-mesh, light settings) to 70 s (108 k-points, spin-polarised, light settings) on 4 vCPUs (AMD EPYC), summing to 2.1 min.", "r²SCAN single point, 17 runs (spin-polarised): from 22 s (20 atoms, 5×5×5 k-mesh, light settings) to 26 min (40 atoms, 108 k-points) on 16 vCPUs, summing to 64 min.", "r²SCAN single point, 2 runs (20 atoms, 5×5×5 k-mesh, spin-polarised, light settings): 7 to 13 s each on one H100 GPU.", "r²SCAN relaxation, 2 runs (20 atoms, 5×5×5 k-mesh, spin-polarised): 4.5 min (5 steps) and 9.1 min (6 steps) on 16 vCPUs (AMD EPYC).", "r²SCAN relaxation, 3 runs (20 atoms, spin-polarised): from 44 min (5×5×5 k-mesh, 7 steps) to 69 min (105 k-points, 11 steps) on 32 vCPUs (AMD EPYC), summing to 3.0 h.", "r²SCAN relaxation, 3 runs (20 atoms, spin-polarised): from 80 s (6×6×6 k-mesh, 4 steps) to 16 min (105 k-points, 12 steps) on one H100 GPU, summing to 20 min.", "r²SCAN relaxation, with its SCF unconverged, 4 runs (spin-polarised): from 5.5 min (20 atoms, 105 k-points) to 27 min (20 atoms, 5×5×5 k-mesh, 1 step) on 16 vCPUs, summing to 63 min.", "r²SCAN relaxation, with its SCF unconverged (20 atoms, 105 k-points, spin-polarised): 34 s on one H100 GPU.", "r²SCAN relaxation, unfinished (40 atoms, 48 k-points, spin-polarised): 5.0 h on 32 vCPUs (AMD EPYC).", "r²SCAN single point with band energies (20 atoms, 6×6×6 k-mesh, bands at 107 k-points, spin-polarised): 11 s on one H100 GPU.", "r²SCAN single point with band energies (20 atoms, 6×6×6 k-mesh, bands at 107 k-points, spin-polarised): 2.9 min on 16 vCPUs (AMD EPYC).", "r²SCAN single point with band energies (20 atoms, 6×6×6 k-mesh, bands at 107 k-points, spin-polarised): 7.4 min on 16 vCPUs (AMD EPYC).", "r²SCAN single point with density of states (20 atoms, 45 k-points, 360-point k-mesh for the density of states, spin-polarised): 3.9 min on 4 vCPUs (Intel Xeon 6975P-C).", "r²SCAN+SOC single point with density of states (20 atoms, 45 k-points, 360-point k-mesh for the density of states): 10 s on one H100 GPU.", "Together these used 296 vCPU-hours and 21 min of an H100."]}}